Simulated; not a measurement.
{"formula": "CuZn2InSe4", "space_group": "I-42m", "property": "point defect", "of": {"defect": "Cr on Zn's site"}, "method": {"name": "r²SCAN supercell at one k-point, searched from several starting structures in PBEsol, corrected for its size, and set against HSE06's band edges", "program": "VASP 6.6.1, with our DFT code for the band edges and the permittivity, and pydefect 0.10.1 for the correction", "known_error": "Twenty-nine levels of Ti to Cu, nearly all in tetrahedral semiconductors, were 0.2 eV from measured ones on average, but both in gaps of over 3.5 eV were 0.8 too high; formation energies were 0.5 eV off for Schottky and Frenkel pairs, nearly all in halides, and a like calculation of neutral oxygen vacancies was 0.8 eV off."}, "notes": ["Charges from +4 to −2 were calculated, in a supercell of 48 atoms whose images lie 10.7 Å apart. There, at one mean-value k-point, away from Γ, VASP relaxed 37 defect structures with PBEsol, and then, with r²SCAN, the best at each charge that the defect held. A relaxation stops, often at its first step in the second functional, once it is predicted to gain under 4 meV more in the first or 8 meV in the second, and that gain is counted. One that runs out of steps may have up to 50 meV left. The size correction (after Kumagai and Oba) uses a static permittivity of 11.0 to 11.2 by axis.", "The remaining notes are on the crystal's structure and ground state.", "r²SCAN puts Cu's and Ag's filled d levels too high, so such a compound's gap is typically 0.6 to 1.1 eV too narrow, and can close."], "caution": "Some of these results are doubtful; see the notes after them.", "values": {"host_band_gap_eV": 1.43, "stable_charges": [2, 1, 0], "transition_levels": [{"charges": "+2/+1", "above_valence_band_eV": 0.04, "below_conduction_band_eV": 1.39}, {"charges": "+1/0", "above_valence_band_eV": 0.58, "below_conduction_band_eV": 0.85}], "formation_energy_with_fermi_level_at_valence_band_top_eV": {"+2": 0.42, "+1": 0.46, "0": 1.04, "-1": 2.53}, "formation_energy_with_fermi_level_in_mid_gap_eV": 1.04, "growth_for_these_energies": {"favours_the_defect": "most", "chemical_potentials_from_elements_at_0_K_eV": {"Cr": -0.88, "Zn": -0.83}, "in_equilibrium_with": ["the phases into which the crystal would decompose, in its place", "elemental Cu", "solid ZnCr₂Se₄ from the Materials Project", "solid ZnIn₂Se₄ from the Materials Project"]}, "unpaired_electrons": {"+2": 2, "+1": 3, "0": 4}, "capture_of_a_carrier": {"charge_before": 1, "captures": "electron", "zero_phonon_line_eV": 0.85, "relaxation_energy_eV": 0.16, "mean_phonon_energy_meV": 21, "huang_rhys_factor": 7.5, "classical_barrier_to_nonradiative_capture_eV": 0.75, "emission_peak_if_radiative_eV": 0.69, "emission_width_at_300_K_eV": 0.22}}, "structure": {"cell": {"a": 5.735, "c": 11.497}, "sites": [["Cu", "2a", 0, 0, 0], ["Zn", "4d", 0, 0.5, 0.25], ["In", "2b", 0, 0, 0.5], ["Se", "8i", 0.2356, 0.2356, 0.1284]], "relaxed_in": "r²SCAN", "starting_structure": "a calculated one from the Materials Project"}, "ground_state": {"method": "r²SCAN", "program": "our DFT code", "energy_above_hull_meV_per_atom": 5, "magnetic_order": "none"}, "notes_on_the_results": {"notes": ["Aligned by the mean electrostatic potential, HSE06's valence-band top lies 0.54 eV below r²SCAN's, and its conduction-band bottom 0.18 eV above r²SCAN's, whose gap is 0.71 eV with the supercell's settings. Unless it is said below, a deep level stays put while those edges move, so its depth changes by that edge's shift.", "No negative state was found to be stable in the gap (though the crossing (0/−1) lies only 0.05 eV inside the conduction band).", "At a charge of +2, with two unpaired electrons and 70% of the atoms' spin on one Cr, it has 4 Se at 2.45 Å, where Zn had 4 Se at 2.47 Å. At a charge of +1, with three unpaired electrons and 82% of the atoms' spin on one Cr, it has 4 Se at 2.49 Å, where Zn had 4 Se at 2.47 Å. At a charge of 0, with four unpaired electrons and 92% of the atoms' spin on one Cr, it has 4 Se at 2.49 to 2.57 Å, where Zn had 4 Se at 2.47 Å.", "These energies put the crystal 5 meV per atom above its competing phases of other formulas, which is within the functional's error, so it is taken as level with them, which narrows the chemical potentials' range or fixes them.", "At a charge of +1 the defect can capture an electron from the conduction-band bottom, which frees 0.85 eV. The atoms then move, by 2.2 amu^½ Å in mass-weighted distance, and give 0.16 eV to phonons, so the emission peaks at 0.69 eV. Of that relaxation, 0.06 eV is the correction for the cell's size, mostly for the ions' polarisation beyond it. The motion and its forces are only those within the cell. By the forces that set off that motion, the phonons' mean energy is 21 meV, and so the Huang–Rhys factor is 7.5. That makes the band 0.14 eV wide at half its height in the cold, and 0.22 eV at 300 K. The two states' parabolas cross 0.75 eV up, which is the classical barrier to capture without light. Any error in HSE06's gap passes into these energies. Stiff modes rule the phonons' mean energy, so the Huang–Rhys factor is a lower bound. This isn't the light of a transition within Cr's own d or f shells, which wasn't calculated. In our tests in GaN, this method's emission peaks were 0.15 to 0.9 eV too low.", "Where Cr has a partly filled d or f shell, its levels are less sure, since r²SCAN misplaces such a shell. That near the valence-band top, and at so high a charge, (+2/+1) may not lie in the gap at all, given the error of the correction for the cell's size.", "These numbers aren't settled, and are only for information. With the Fermi level at the valence-band top, the formation energy came out at 2.79 eV at a charge of +4.", "With the Fermi level at the valence-band top, the formation energy is 7.57 eV at a charge of −2. By these runs that charge is never stable, and in a larger cell the defect may not keep it.", "The level (+2/+1) lies inside r²SCAN's own valence band, and would leave the gap if it moved with that edge to HSE06's. Only the nearest neighbours are listed, so longer bonds may be left out."]}, "run_times": {"this_property": ["Our DFT code, r²SCAN single point (8 atoms, 75 k-points): 10 s on 4 vCPUs (AMD EPYC).", "Our DFT code, HSE06 single point (8 atoms, 75 k-points): 33 s on 16 vCPUs (AMD EPYC).", "Our DFT code, r²SCAN single point with band energies (8 atoms, 5×5×5 k-mesh, bands at 4 k-points): 12 s on 4 vCPUs (AMD EPYC).", "Our DFT code, r²SCAN DFPT Γ-point phonons, permittivity and Born charges with their ground state (8 atoms, 200 k-points, further k-points of its own for the field's response): 70 s on 16 vCPUs (AMD EPYC).", "pydefect, finite-size charge corrections, 36 runs: 2 to 3 s each on 4 vCPUs, summing to 80 s.", "Its runs, timed or not, include those on the perfect crystal, and any on an element, but not those behind its hull of competing phases."]}}